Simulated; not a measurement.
{"formula": "CrMnFe", "space_group": "I4mm", "property": "magnetic ground state among collinear orders", "method": {"name": "r²SCAN", "program": "dft", "known_error": "On metals of V to Ni other than oxides and halides in our tests, it told rightly whether a magnet has a net moment or is an antiferromagnet in 82 of 96, made strong magnets' net moments 14% too large on average, and gave moments to 13 of 22 that have no magnetic order. Its competing phases and elements may have used any of our builds. Put on one zero, their energies agreed within 0.13 meV per atom in nine of ten, but about one magnetic run in fifty ended in another state."}, "notes": ["The moments are spins alone, and a site's is that within a sphere whose radius is about 0.4 of its atom's shortest bond.", "Moments that are too large can reverse the polarisation's sign, as they do in iron.", "r²SCAN puts the magnetic metals Cr, Fe and Co too low in energy beside many of their compounds, so one that has been made can seem unstable, most of all where that element is among its competing phases.", "In our tests r²SCAN made most magnetic metals' net moments too large, a few by over half. A weak moment can be several times too large, and even a large one may not be real.", "r²SCAN's large moments on Mn made several metals' volumes over 5% too large in our tests."], "caution": "Some of these results are doubtful; see the notes after them.", "structure": {"cell": {"a": 2.937, "c": 8.793}, "sites": [["Cr", "2a", 0, 0, 0], ["Mn", "2a", 0, 0, 0.3332], ["Fe", "2a", 0, 0, 0.6609]], "relaxed_in": "r²SCAN", "starting_structure": "a calculated one from the Alexandria database"}, "values": {"magnetic_order": "ferrimagnetic", "kind_of_order_is_decided_in_this_method": true, "net_moment_μB_per_formula_unit": 3.51, "magnetisation_T": 1.08, "site_moments_μB": {"Cr": -2.33, "Mn": 3.27, "Fe": 2.8}, "spin_polarisation_at_fermi_level_percent": -16, "list_of_orders": [{"order": "the ground state's order (spins opposed in all of the Cr–Fe pairs at 2.51 Å, all of the Cr–Mn pairs at 2.54 Å, none of the Fe–Mn pairs at 2.57 Å and none at 2.88 Å)", "energy_meV_per_magnetic_atom": 0}, {"order": "spins opposed in none of the Cr–Fe pairs at 2.51 Å, all of the Cr–Mn pairs at 2.54 Å, none of the Fe–Mn pairs at 2.57 Å and all at 2.88 Å", "energy_meV_per_magnetic_atom": 184}, {"order": "spins opposed in all of the Cr–Fe pairs at 2.51 Å, all of the Cr–Mn pairs at 2.54 Å, all of the Fe–Mn pairs at 2.57 Å and none at 2.88 Å", "energy_meV_per_magnetic_atom": 230}, {"order": "Cr and Fe opposed to Mn (spins opposed in none of the Cr–Fe pairs at 2.51 Å, all of the Cr–Mn pairs at 2.54 Å, all of the Fe–Mn pairs at 2.57 Å and all at 2.88 Å)", "energy_meV_per_magnetic_atom": 233}, {"order": "Cr and Mn opposed to Fe (spins opposed in all of the Cr–Fe pairs at 2.51 Å, none of the Cr–Mn pairs at 2.54 Å, all of the Fe–Mn pairs at 2.57 Å and all at 2.88 Å) (1.7 μB on Cr)", "energy_meV_per_magnetic_atom": 362}]}, "ground_state": {"method": "r²SCAN", "program": "dft", "energy_above_hull_meV_per_atom": 95}, "notes_on_the_results": {"notes": ["By their coarse meshes of k-points, the list's energies can be several meV off.", "The polarisation is averaged over about 0.1 eV, and is negative since it favours the minority spin.", "Spins are opposed in all of the Cr–Fe pairs at 2.51 Å and in all of the Cr–Mn pairs at 2.54 Å.", "This is the lowest state found from 16 collinear starts. The list's distances and energies, per Cr or Mn or Fe atom, are from rougher runs with fewer k-points, on the structure relaxed from parallel spins. Some spins of a parallel start turned over by themselves, so there is no relaxed parallel state to compare with. The list leaves out further states, from +235 up."]}}